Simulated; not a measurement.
{"material": "amorphous Al₆₂Y₂₅Sr₁₃ oxide", "nominal_atomic_percent": {"Al": 25.46, "O": 58.93, "Sr": 5.34, "Y": 10.27}, "how_its_cells_were_made": "The learned potential PET-MAD-S 1.6 cooled 6 melts of about 101 atoms (starting temperature 3500 to 4100 K) at 77 to 90 K/ps, with its pressure corrected to DFT's, to 45% of their starting temperature, and then to 300 K in a few ps. VASP, in r²SCAN+rVV10 without spin, then relaxed each glass's atoms and volume at 0 K. Springs kept the hot anions from pairing. So fast a quench leaves more disorder than a real glass has, and the composition may really crystallise or unmix.", "cell": "Number 6 of 6. One cell's values scatter about the glass's.", "atoms_in_the_cell": {"Al": 26, "O": 59, "Sr": 5, "Y": 10}, "structure": {"method": "A learned potential's quench, last relaxed in r²SCAN+rVV10 by our DFT code.", "cubic_cell_side_angstrom": 10.917, "positions_angstrom": {"Al": [[2.54, 0.04, 9.62], [8.43, 8.77, 10.34], [10.25, 4.15, 7.5], [3.07, 4.78, 5.28], [1.38, 5.05, 0.57], [2.26, 1.48, 5.38], [6.93, 6.13, 5.06], [4.28, 6.22, 8.02], [0.81, 7.51, 2.53], [8.78, 0.74, 9.49], [2.21, 8.51, 7.39], [5.97, 8.77, 4.12], [6.05, 4.38, 9.82], [4.21, 10.49, 6.28], [10.15, 6.02, 10.09], [4.44, 1.67, 0.2], [5.69, 0.94, 8.43], [9.88, 1.25, 3.33], [0.22, 2.38, 9.96], [4.15, 5.58, 0.38], [9.69, 3.54, 1.09], [8.52, 8.64, 5.61], [0.63, 6.6, 5.46], [6.23, 8.87, 7.78], [7.06, 3.44, 6.87], [10.14, 0.53, 6.37]], "O": [[0.23, 8.56, 1.2], [6.24, 1.88, 7.05], [10.89, 10.75, 3.04], [2.23, 6.25, 4.8], [5.11, 10.24, 7.83], [7.95, 3.58, 1.67], [0.8, 7.96, 6.53], [5.49, 0.38, 0.86], [6.62, 4.37, 5.41], [7.03, 0.98, 9.55], [3.98, 4.65, 3.77], [2.19, 3.22, 5.29], [8.95, 10.39, 10.74], [9.43, 7.55, 9.65], [0.97, 6.08, 10.16], [1.87, 9.7, 8.64], [1.35, 5.91, 2.12], [5.39, 5.66, 1.65], [10.88, 5.13, 6.15], [5.68, 7.2, 7.61], [0.93, 0.58, 6.04], [3.47, 7.18, 0.62], [5.28, 10.26, 4.89], [7.06, 5.7, 10.32], [8.2, 6.91, 6.05], [9.69, 5.35, 0.75], [5.04, 8.93, 2.66], [9.8, 9.83, 5.62], [9.53, 1.57, 5.0], [9.54, 0.69, 7.97], [3.01, 9.28, 6.05], [2.52, 0.63, 3.82], [7.74, 8.92, 3.99], [3.01, 7.36, 8.43], [0.49, 3.53, 0.38], [9.41, 2.16, 10.56], [3.21, 1.48, 1.43], [0.5, 3.13, 8.39], [4.02, 1.19, 9.41], [7.64, 5.67, 3.52], [8.43, 0.56, 2.59], [7.32, 9.43, 6.59], [5.58, 3.02, 10.87], [5.98, 1.87, 3.21], [7.84, 8.23, 1.01], [2.97, 4.34, 0.66], [10.39, 2.77, 2.62], [7.02, 8.65, 9.31], [2.97, 9.9, 0.08], [1.25, 1.01, 10.29], [4.5, 5.28, 9.57], [3.75, 5.02, 6.87], [3.57, 1.16, 6.5], [5.54, 7.15, 4.63], [10.75, 7.51, 4.03], [9.55, 5.13, 8.75], [8.8, 3.46, 6.77], [2.13, 8.65, 3.0], [6.59, 4.41, 8.19]], "Sr": [[9.38, 4.16, 4.51], [5.3, 8.89, 0.28], [7.28, 0.67, 5.14], [2.11, 3.24, 2.7], [2.9, 3.11, 7.99]], "Y": [[7.32, 1.58, 0.99], [1.06, 9.56, 4.84], [9.16, 9.44, 2.27], [1.86, 8.06, 10.32], [7.78, 6.41, 8.35], [4.58, 0.3, 2.91], [1.66, 10.67, 1.67], [3.74, 6.94, 3.08], [7.68, 6.06, 1.4], [5.98, 4.02, 3.2]]}}, "density": {"method": "The volume that VASP's r²SCAN+rVV10 gave after the learned potential's quench.", "known_error": "It was 4% from the measured density (root mean square) in 45 oxide glasses and dense films.", "g_per_cm3": 3.79}, "thermal_conductivity": {"method": "Calculated by the harmonic theory of Allen and Feldman, in r²SCAN+rVV10 without spin, by our plane-wave PAW DFT code. That relaxed the cell's atoms again at its volume, to 0.003 eV/Å, and found its force constants by perturbation theory, at 500 eV and Γ. They were interpolated to 4×4×4 wavevectors, with the long-ranged forces of the Born charges. A mode's diffusivity sums its couplings to the others by the heat flux, and we gave that sum's delta function a Gaussian's standard deviation of 1.3 meV, which is four spacings of the lower half of the modes. The modes have Bose–Einstein statistics, and the structure is frozen at every temperature. Anharmonicity, the long free paths of sound waves, any electrons' heat and a film's interfaces are left out.", "known_error": "It usually reads low, and it failed its check on films. For about 55 bulk oxide glasses at room temperature, it gave a median 0.8 of the measured value, and 0.65 to 1.1 for eight in ten. About a quarter of those were measured as diffusivities, which we multiplied by our own heat capacities. For 19 oxide and nitride films the median was 0.8 too, but that range was 0.5 to 1.6, and it predicted the changes between one laboratory's films no better than assuming none. In–Zn and In–Ga–Zn oxides read 0.45 to 0.75, and no oxide of Hf or Zr could be checked. Other temperatures are nearly unchecked, and the cold values can be much lower still, as Si₃N₄'s was at 100 K.", "at_300_k_w_per_m_k": 0.948, "along_x_y_and_z_at_300_k_w_per_m_k": [0.889, 1.0, 0.953], "by_temperature_w_per_m_k": {"100 K": 0.442, "150 K": 0.635, "200 K": 0.775, "250 K": 0.875, "300 K": 0.948, "400 K": 1.04, "500 K": 1.09, "600 K": 1.12}}, "dielectric_response": {"method": "Perturbation theory in r²SCAN+rVV10 by our DFT code, on a shifted 2×2×2 mesh, with the ions' part from the harmonic modes at Γ. One soft mode can dominate that part in a cell.", "known_error": "These weren't themselves checked against measurements. In 356 oxide cells both constants were a median 2% above those of a method in VASP, whose static constant erred by about 25% against measured oxides. That one was 1.6 to 1.8 times too high for five of nine films with much La or Zr, and only 0.4 to 0.6 of the four highest measured constants, those of Nb₂O₅, SrTa₂O₆, LaLuO₃ and a bismuth borate.", "electronic_dielectric_constant": 3.05, "static_dielectric_constant": 10.0, "mean_born_charges_e": {"Al": 2.63, "O": -1.97, "Sr": 2.46, "Y": 3.54}}, "run_times": ["r²SCAN+rVV10 relaxation, perturbation theory with a field and Allen–Feldman sums in our DFT code (100 atoms): 439 s on 16 vCPUs (AMD EPYC)."]}